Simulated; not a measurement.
{"title": "A matched pair for the selective deposition of HfO₂: Hf(NMe₂)₄, with aniline as the inhibitor, on O-covered W and on HfO₂", "precursor": "Hf(NMe₂)₄ [tetrakis(dimethylamido)hafnium]", "inhibitor": "aniline", "co-reactant": "H₂O [water]", "series": ["Selective deposition: Hf(NMe₂)₄ [tetrakis(dimethylamido)hafnium], after aniline, on two surfaces. The first is each member in turn, and the second is amorphous HfO₂ with 6.7 OH per nm²"], "method": "Plane-wave PAW DFT, on periodic slabs. Learned potentials quenched any glass and proposed the poses and paths, and r²SCAN+rVV10 refined the lowest, so it gives the structures, bond lengths and charges. The other functionals' energies are single points on those structures, with hybrids only where the slab has a gap. A lower pose or path may exist, and only a few sorts of first reaction were searched. On a layer those were up to three sorts at what is left of the surface, and one attack on the inhibitor.", "known_errors": "Such calculations failed our test of whether they predict a measured selectivity. A kinetic rule, which we fixed beforehand, turned their energies into a call of growth on one surface, on the other, or with no selectivity. It was right for 22 of 50 published cases (44%), where always saying “no selectivity” is right for 25. Of the 25 selective cases it got 6 and had 3 backwards, and it called 9 of the other 25 selective. Where all the functionals agreed it was right for 19 of 38. On 24 further cases it got 11, as does that same guess. This tests the slabs, the energies and that rule together, and says nothing of any one energy's accuracy. The simpler comparisons of rates that are given here weren't tested themselves, and neither they nor the methods' agreement should be read as a forecast of whether or where a film grows. Each surface is one small, ideal patch, which is taken to stay as it is. A rate is that of the most reactive site that was found, however scarce, so a face with few such sites can seem as reactive as one with many. Steps, grain boundaries, dirt, later reactions, the precursor's decomposition in the gas and the growth of nuclei are left out, so a ratio of first steps' rates isn't a film's selectivity. This method's transition states missed our check against measurements: r²SCAN+rVV10 put 18 of 19, mostly of small molecules on silicon and metals, lower against the gas than experiments do, and was off by 0.38 eV on average (76% of their mean size, or 3.7 decades in a rate at 250 °C), and rev-vdW-DF2 by 0.30 eV (59%). A second check judged r²SCAN+rVV10's mean errors by pass marks that we fixed beforehand. Its measurements are mostly of small molecules, and its desorptions mostly of weakly bound ones, near 200 K. The 55 free-energy barriers to desorption from metals were 22% off, mostly too high, which passes, but is no better than guessing one value for all (rev-vdW-DF2 was 30% off, mostly too low, and misses). Without Au and Ag r²SCAN+rVV10's error is 32%, which would miss. The 31 on bare oxides and graphite were 18% off, which passes (rev-vdW-DF2 was 29% off, and misses). The 20 prefactors of desorption were 1.5 decades off, mostly too high, which only just passes, but is no better than guessing one value for all. The 16 free-energy barriers to a first reaction on metals were 26% off, mostly too low, which misses (rev-vdW-DF2 was 26% off, mostly too low, and misses). The 14 free-energy barriers to a layer's decomposition on metals were 51% off, mostly too high, which misses, and is no better than guessing one value for all (rev-vdW-DF2 was 50% off, and misses). The worst was four times too high, in a perfect layer that left its fragments no free site, and 3 more layers gave no value. The 10 chances that a precursor reacts at a collision were 4.2 decades off, too high in 8, which misses, and is no better than guessing one value for all (rev-vdW-DF2 was 4.0 decades off, too high in 8, and misses). About half of those references are our estimates from the dose that saturates a face, whereas the calculation is for its best site. The 12 chances that H₂ or CH₄ reacts at a collision with a metal were 1.6 decades off, too high in 12, which passes (rev-vdW-DF2 was 1.0 decades off, too high in 10, and passes). The 43 full layers' densities were 27% off, which misses. On metals the outcome was right for 42 of 43 molecules that react on heating, and 18 of 27 that leave whole, which misses. Another 5 of its slowest cases hadn't ended. No rate was checked for a precursor of Mo, Ru or Hf, on a native oxide, or for any precursor on a layer.", "definitions": "Energies are electronic ones, in eV, with no zero-point term. A binding energy, a top and a reaction energy count from the surface and the molecule apart, and are negative where they lie lower. A reaction's top is its highest saddle, or what stands in for one, and its products may lie higher still. Its barrier is that top above the whole molecule's bound state, as it's given. No barrier was searched between that state and the gas or a path's start, so the desorption barrier is taken as the binding's size. A reaction's values are those of the site where its path was followed, and its product may lie lower at another. A table of the fastest reaction's rates takes each method's own fastest at each temperature. But on a layer each reaction's way in from the gas was followed too, and gives the top where it's the harder step. A layer's loss counts from the intact layer, with any co-reactant apart. It's that of one of the better-held molecules, so a weaker one may go sooner, and the last ones later. A method that has no value for it is given r²SCAN+rVV10's in the fates. Those and the uptakes are a freshly dosed layer's, before any co-reactant. A star marks what is bound to the surface, and ·H a molecule or ligand that has taken up a hydrogen.", "rates": {"about": "Rates are by transition-state theory, from each named method's energies on r²SCAN+rVV10's structures, with a value for each temperature. The spread is the range of the methods' logarithms. rev-vdW-DF2 and optB88-vdW are close kin, so their agreement shows little. Gases are ideal, with their translation, rigid rotation, symmetry number and spin. Calculated vibrations are r²SCAN+rVV10's harmonic ones, of the whole molecule and of the surface's light atoms that it engages. A small imaginary one counts as real, and any under 50 cm⁻¹ is raised to that. Estimated vibrations come from a rule of ours, which turns a gas's rigid motions into soft vibrations and is fitted to calculated ones, so their prefactors are only typical ones. On 919 calculated states, most of them outside that fit, it misses the free energy's thermal part by 12% on average (about 13-fold in a rate at 280 °C), and by far more with bulky ligands, so it's shifted to match a like calculated state where there is one. For a bulky precursor that is bonded or reacting on an insulator's layer, that shift instead comes from fits of ours to how tightly its structure is held, made on about 4,000 calculated states. With each face left out in turn, they miss those states' thermal part by 5% on average (about threefold in a rate at 250 °C). They're less sure in the most crowded states, and at a top that is no saddle. On a conductor's layer the same fits are used, and are less sure, since they were made on insulators. They're corrected there by half of their mean miss on the clean face, for that precursor or else for others. Every site is taken to cover 0.2 nm², to match the calculated one, to ignore its neighbours and to trap each molecule that strikes it while it's empty. Desorption follows from that by detailed balance. “At once” marks a constant over kT/h, about 10¹³ s⁻¹, where this theory fails and no spread is given. A reaction's rate is how fast an unreacted site is converted for good, if that were its only reaction. A product can fall back until its by-product leaves, or until a further step uses it up, which is assumed to take a second. Only the time that a site spends unreacted is counted, so a rate can exceed that step's. A reaction with no barrier, whose product lies below the bound molecule, is taken straight from the gas, with no wait as that molecule, so its rate is an upper limit. A layer's group that leaves as a molecule counts as lost only once it's in the gas. An H atom that splits off an arriving molecule on a metal is assumed not to return. The rate includes the wait for a molecule, so it can't exceed the collisions, and methods that all reach that limit may still differ on the barrier. Tunnelling, other conformers and a weakly bound molecule's free gliding are left out, so the spread isn't the whole error. These are single steps on an ideal face, and not rates of growth.", "celsius": [150, 250, 350], "pressures_Pa": {"precursor": 10, "inhibitor": 100, "co-reactant": 100}}, "surfaces": {"O-covered W": {"is": "W(110), with half a layer of O in threefold hollows (2×1)", "work_function_eV": {"r²SCAN+rVV10": 5.13}}, "HfO₂": {"is": "amorphous HfO₂ with 6.7 OH per nm²", "note": "This is one patch of 1.2 nm² of one glass, whose sites differ from each other and from other patches'.", "slab's_band_edges_from_the_vacuum_eV": {"r²SCAN+rVV10": {"highest_filled": -5.69, "lowest_empty": -1.4}, "HSE06-D3(BJ)": {"highest_filled": -6.39, "lowest_empty": -1.07}}}}, "precursor_on_the_clean_surfaces": {"O-covered W": {"cell": "1.13 nm², 72 atoms before the gas, 3×3 k-points and 540 eV", "doubts": ["Some of these results are doubtful; see the notes after them."], "whole_molecule": {"held_by": "2 bonds between its Hf and the face's O, 3 bonds between its N and the face's W and 2 bonds between its Hf and the face's W", "shortest_distances_Å": {"its Hf to the face's O": 2.2, "its N to the face's W": 2.3, "its Hf to the face's W": 3.13}, "its_most_stretched_bond": "Hf–N, by 21%", "bader_charge_of_the_bound_molecule_e": 0.28, "binding_energy_eV": {"r²SCAN+rVV10": -3.06, "rev-vdW-DF2": -2.46, "optB88-vdW": -2.71, "spread": "0.60 eV (20%)"}, "vibrations": "calculated", "desorption": {"log10_rate_constant_per_second": {"r²SCAN+rVV10": [-10.5, -3.9, 0.6], "rev-vdW-DF2": [-3.4, 1.8, 5.4], "optB88-vdW": [-6.4, -0.6, 3.4], "spread": [5.7, 4.8]}}}, "fastest_reaction_by_r²SCAN+rVV10_at_250_C": {"equation": "Hf(NMe₂)₄ → Hf(NMe₂)₃* + NMe₂*", "doubts": ["Some of these results are doubtful; see the notes after them."], "sort": "scission of its Hf–NMe₂ bond", "bader_charge_of_the_gas's_atoms_at_its_end_e": 0.27, "reaction_energy_eV": {"r²SCAN+rVV10": -3.28, "rev-vdW-DF2": -2.67, "optB88-vdW": -2.83, "spread": "0.61 eV (19%)"}, "vibrations": "calculated", "notes_on_the_results": {"doubts": ["No barrier was found on the path to its product, so its rate is an upper limit."]}}, "other_reactions": [{"equation": "Hf(NMe₂)₄ → C₈H₂₃HfN₄* + H*, by C–H scission, on the face's metal atoms", "r²SCAN+rVV10": {"reaction_energy_eV": -2.67}}], "notes_on_the_results": {"doubts": ["The bound molecule has a bond far longer than in the gas (Hf–N, by 21%), so it's only loosely called whole."]}}, "HfO₂": {"cell": "1.19 nm², 105 atoms before the gas, 1×1 k-points and 540 eV", "doubts": ["Some of these results are doubtful; see the notes after them."], "whole_molecule": {"held_by": "1 bond between its Hf and the face's O, 1 bond between its N and the face's Hf and 1 hydrogen bond between its N and the face's H", "shortest_distances_Å": {"its Hf to the face's O": 2.13, "its N to the face's Hf": 2.33, "its N to the face's H": 1.88}, "its_most_stretched_bond": "Hf–N, by 11%", "bader_charge_of_the_bound_molecule_e": 0.07, "binding_energy_eV": {"r²SCAN+rVV10": -2.19, "rev-vdW-DF2": -1.83, "optB88-vdW": -2.14, "HSE06-D3(BJ)": -2.18, "ωB97M-V": -2.24, "spread": "0.41 eV (19%)"}, "vibrations": "calculated", "desorption": {"log10_rate_constant_per_second": {"r²SCAN+rVV10": [-2.5, 2.2, 5.5], "rev-vdW-DF2": [5.7, 8.3], "optB88-vdW": [-1.9, 2.7, 5.9], "HSE06-D3(BJ)": [-2.4, 2.3, 5.5], "ωB97M-V": [-3.2, 5.0]}}}, "fastest_reaction_by_r²SCAN+rVV10_at_250_C": {"equation": "O–H* + Hf(NMe₂)₄ → O–Hf(NMe₂)₃* + HNMe₂", "doubts": ["Some of these results are doubtful; see the notes after them."], "sort": "exchange of its NMe₂ with the face's O–H", "lengths_at_its_top_Å": {"O–H, parting": 1.1, "Hf–O, forming": 2.56}, "desorption_barrier_of_the_by_product_eV": {"r²SCAN+rVV10": 1.08, "rev-vdW-DF2": 0.94, "optB88-vdW": 1.08, "HSE06-D3(BJ)": 0.92, "ωB97M-V": 1.17, "spread": "0.25 eV (23%)"}, "vibrations": "calculated and estimated", "notes_on_the_results": {"doubts": ["Another proposed path, which might be lower, came to nothing in DFT."]}}, "other_reactions": [{"equation": "Hf(NMe₂)₄ → HfC₈H₂₄N₄(H)*, with what it took from the face in brackets", "no_result": "DFT followed it, but its top, its product or its rate was unsound, so its values are left out. As calculated it wasn't clearly faster than those that are given, though it might be."}, {"equation": "Hf(NMe₂)₄ → Hf(NMe₂)₃* + NMe₂*", "no_result": "DFT followed it, but its top, its product or its rate was unsound, so its values are left out. As calculated it wasn't clearly faster than those that are given, though it might be."}], "notes_on_the_results": {"doubts": ["The face has rearranged under the bound molecule, in that 1 of its Hf–O bonds parted. The binding includes that, and no barrier to it was searched for."]}}}, "inhibitor_on_the_clean_surfaces": {"O-covered W": {"cell": "1.13 nm², 72 atoms before the gas, 3×3 k-points and 540 eV", "whole_molecule": {"held_by": "1 bond between its N and the face's W", "shortest_distances_Å": {"its N to the face's W": 2.38}, "its_most_stretched_bond": "N–C, by 4%", "bader_charge_of_the_bound_molecule_e": 0.15, "binding_energy_eV": {"r²SCAN+rVV10": -1.35, "rev-vdW-DF2": -1.18, "optB88-vdW": -1.31, "spread": "0.17 eV (13%)"}, "vibrations": "calculated", "desorption": {"log10_prefactor_per_second_at_250_C": 18.0, "log10_rate_constant_per_second": {"r²SCAN+rVV10": [3.4, 6.2, 8.1], "rev-vdW-DF2": [5.4, 7.9, 9.5], "optB88-vdW": [3.9, 6.6, 8.4], "spread": [2.0, 1.4]}}}, "fastest_reaction_by_r²SCAN+rVV10_at_250_C": {"equation": "aniline → NHPh* + H*, by N–H scission, with the H going to the face's O", "doubts": ["Some of these results are doubtful; see the notes after them."], "sort": "scission of its N–H bond at the face's O", "lengths_at_its_top_Å": {"N–H, parting": 1.47, "H–O, forming": 1.08}, "bader_charge_of_the_gas's_atoms_at_its_end_e": 0.17, "reaction_energy_eV": {"r²SCAN+rVV10": -0.84, "rev-vdW-DF2": -0.61, "optB88-vdW": -0.67, "spread": "0.23 eV (27%)"}, "vibrations": "calculated and estimated", "log10_prefactor_per_second_at_250_C": 12.6, "notes_on_the_results": {"doubts": ["By r²SCAN+rVV10 at 250 °C its H could return within a second, so its rate holds only if that H is carried off.", "Its reaction energy is that of a lower form of the product, to which no way was calculated."]}}, "other_reactions": [{"equation": "aniline → C₆H₆N* + H*, by C–H scission, on the face's metal atoms", "doubts": ["Some of these results are doubtful; see the notes after them."], "r²SCAN+rVV10": {"reaction_energy_eV": -1.36}, "notes_on_the_results": {"doubts": ["Its reaction energy is that of a lower form of the product, to which no way was calculated."]}}, {"equation": "aniline → NHPh* + H*, by N–H scission, on the face's metal atoms", "r²SCAN+rVV10": {"reaction_energy_eV": -1.94}}, {"equation": "aniline → C₆H₆N* + H*, by C–H scission, with the H going to the face's O", "r²SCAN+rVV10": {"reaction_energy_eV": -0.38}, "notes_on_the_results": {"doubts": ["At 250 °C its product mostly falls back."]}}]}, "HfO₂": {"cell": "1.19 nm², 105 atoms before the gas, 1×1 k-points and 540 eV", "whole_molecule": {"held_by": "1 bond between its N and the face's Hf and 1 hydrogen bond between its H and the face's O", "shortest_distances_Å": {"its N to the face's Hf": 2.45, "its H to the face's O": 1.93}, "bader_charge_of_the_bound_molecule_e": 0.05, "binding_energy_eV": {"r²SCAN+rVV10": -1.4, "rev-vdW-DF2": -1.18, "optB88-vdW": -1.42, "HSE06-D3(BJ)": -1.54}, "vibrations": "calculated", "desorption": {"log10_prefactor_per_second_at_250_C": 18.3, "log10_rate_constant_per_second": {"r²SCAN+rVV10": [3.1, 6.0, 8.0], "rev-vdW-DF2": [5.7, 8.1, 9.7], "optB88-vdW": [2.8, 5.8, 7.8], "HSE06-D3(BJ)": [1.4, 4.7, 6.9], "ωB97M-V": [1.9, 5.1, 7.2], "spread": [3.4, 2.8]}}}, "fastest_reaction_by_r²SCAN+rVV10_at_250_C": {"equation": "OH* + aniline → NHPh* + H₂O", "sort": "condensation of its N–H with the face's O–H group", "lengths_at_its_top_Å": {"N–H, parting": 1.44, "H–O, forming": 1.11, "Hf–N, forming": 2.28}, "reaction_energy_with_the_by_product_in_the_gas_eV": {"r²SCAN+rVV10": 0.28, "rev-vdW-DF2": 0.39, "optB88-vdW": 0.29, "HSE06-D3(BJ)": 0.1, "ωB97M-V": 0.25, "spread": "0.29 eV (104%)"}, "desorption_barrier_of_the_by_product_eV": {"r²SCAN+rVV10": 0.63, "rev-vdW-DF2": 0.58, "optB88-vdW": 0.65, "HSE06-D3(BJ)": 0.58, "ωB97M-V": 0.6, "spread": "0.07 eV (11%)"}, "vibrations": "calculated", "log10_prefactor_per_second_at_250_C": 13.2}, "other_reactions": [{"equation": "aniline → aniline*, which only swaps a proton with the face", "doubts": ["Some of these results are doubtful; see the notes after them."], "r²SCAN+rVV10": {"reaction_energy_eV": -1.37}, "notes_on_the_results": {"doubts": ["At 250 °C its product mostly falls back.", "Its saddle is very loose, or another motion's.", "Bonds other than its own changed too, and the energies include that.", "Its product is the whole molecule again, so its energy is no scission's, and its rate is only that of the swap."]}}]}}, "inhibitor_layers": {"O-covered W": {"form": "a layer of C₆H₆N from aniline, held by N–W bonds (aniline → C₆H₆N* + ½ H₂)", "molecules_in_the_cell": 6, "molecules_per_nm2": 3.5, "height_Å": 4.8, "bonds_to_the_face": {"N–W": {"for_each_molecule": 2.0, "mean_Å": 2.19}}, "share_of_the_face_hidden_from_above": 0.97, "widest_opening_from_above_Å": 0.4, "widest_opening_with_one_missing_Å": 4.4, "energy_of_adding_the_first_eV": {"r²SCAN+rVV10": -1.37, "rev-vdW-DF2": -1.18, "optB88-vdW": -1.26, "spread": "0.19 eV (14%)"}}, "HfO₂": {"form": "a layer of C₆H₆N from aniline, held by N–Hf bonds, in place of some of the face's OH (aniline + OH* → C₆H₆N* + H₂O)", "molecules_in_the_cell": 5, "molecules_per_nm2": 4.2, "height_Å": 4.2, "bonds_to_the_face": {"N–Hf": {"for_each_molecule": 1.6, "mean_Å": 2.26}}, "share_of_the_face_hidden_from_above": 0.95, "widest_opening_from_above_Å": 1.2, "widest_opening_with_one_missing_Å": 2.3, "face's_protons_left_in_the_cell": {"O–H": 3}, "energy_of_adding_the_first_eV": {"r²SCAN+rVV10": 0.23, "rev-vdW-DF2": 0.34, "optB88-vdW": 0.24, "HSE06-D3(BJ)": 0.04, "ωB97M-V": 0.19, "spread": "0.30 eV (130%)"}, "loss_by_heat": {"equation": "C₆H₆N* + H* → aniline", "doubts": ["Some of these results are doubtful; see the notes after them."], "reaction_energy_with_the_by_product_in_the_gas_eV": {"r²SCAN+rVV10": 1.11, "rev-vdW-DF2": 0.84, "optB88-vdW": 1.06, "HSE06-D3(BJ)": 1.26, "ωB97M-V": 1.13, "spread": "0.42 eV (38%)"}, "vibrations": "calculated and estimated", "log10_rate_per_molecule_per_second": {"r²SCAN+rVV10": [4.8, 6.9], "rev-vdW-DF2": [6.7, 8.0], "optB88-vdW": [0.9, 4.2, 6.4], "HSE06-D3(BJ)": [0.2, 3.6, 5.9], "ωB97M-V": [0.3, 3.7, 6.0]}, "notes_on_the_results": {"doubts": ["A stretch of its way has no located saddle, and a higher one may lie there.", "Its top has no imaginary vibration among the atoms that were moved, so it's very flat, or needs more of the face to move.", "The layer is crowded, in that its weakest molecule gains 0.5 eV less than a lone one in r²SCAN+rVV10. Any one molecule's loss can relieve that, so a fast loss may only thin the layer."]}}, "loss_by_H₂O": {"equation": "C₆H₆N* + H₂O → aniline + OH*", "doubts": ["Some of these results are doubtful; see the notes after them."], "reaction_energy_with_the_by_product_in_the_gas_eV": {"r²SCAN+rVV10": -0.2, "rev-vdW-DF2": -0.23, "optB88-vdW": -0.03, "HSE06-D3(BJ)": 0.04, "ωB97M-V": -0.04, "spread": "0.27 eV (135%)"}, "vibrations": "calculated", "log10_rate_per_molecule_per_second": {"r²SCAN+rVV10": [4.2, 4.4, 4.0], "rev-vdW-DF2": [3.8, 3.4, 3.1], "optB88-vdW": [4.4, 4.0, 3.7], "HSE06-D3(BJ)": [3.1, 2.9, 2.7], "ωB97M-V": [3.3, 3.4, 3.1]}, "notes_on_the_results": {"doubts": ["A stretch of its way has no located saddle, and a higher one may lie there.", "One of its bonds parts where no saddle was located, so its saddle is that of another stage.", "The layer is crowded, in that its weakest molecule gains 0.5 eV less than a lone one in r²SCAN+rVV10. Any one molecule's loss can relieve that, so a fast loss may only thin the layer."]}}, "notes_on_the_results": {"doubts": ["At 200 °C, with the inhibitor at 100 Pa and what it gives off at 0.1 Pa, this layer's free energy is about 1.2 eV a cell above that of the clean face, by r²SCAN+rVV10 and a lone molecule's thermal terms. So it would fill only with more of the inhibitor, or less of that gas."]}}}, "precursor_on_a_full_layer": {"O-covered W": {"cell": "1.70 nm², with 186 atoms in the slab and its layer, 2×2 k-points and a cutoff of 540 eV", "not_searched": ["The products of an attack at the inhibitor's own N–H didn't keep their bonds as DFT relaxed them."], "whole_molecule": {"held_by": "no bond or hydrogen bond, going by distances", "shortest_distances_Å": {"its Hf to an inhibitor's H": 3.12}, "height_of_its_Hf_above_the_undisturbed_layer's_highest_heavy_atom_Å": 3.7, "bader_charge_of_the_bound_molecule_e": 0.01, "binding_energy_eV": {"r²SCAN+rVV10": -0.66, "rev-vdW-DF2": -0.53, "optB88-vdW": -0.8, "spread": "0.27 eV (41%)"}, "vibrations": "estimated", "desorption": {"log10_rate_constant_per_second": {"r²SCAN+rVV10": [12.5, "at once", "at once"], "rev-vdW-DF2": ["at once", "at once", "at once"], "optB88-vdW": [10.8, 12.4, "at once"]}}}, "fastest_reaction_by_r²SCAN+rVV10_at_250_C": {"equation": "Hf(NMe₂)₄ → C₈H₂₃HfN₄* + H*, by C–H scission, on the face's metal atoms", "doubts": ["Some of these results are doubtful; see the notes after them."], "sort": "scission of one of its C–H bonds on the face's metal atoms", "lengths_at_its_top_Å": {"C–H, parting": 1.65}, "reaction_energy_eV": {"r²SCAN+rVV10": -0.07, "rev-vdW-DF2": 0.11, "optB88-vdW": -0.2, "spread": "0.31 eV"}, "vibrations": "estimated", "log10_prefactor_per_second_at_250_C": 10.5, "notes_on_the_results": {"doubts": ["By r²SCAN+rVV10 at 250 °C its H could return within a second, so its rate holds only if that H is carried off.", "Its product has a HfC₈H₂₃N₄ with no bond to the face or the layer. Whether that would stay wasn't calculated."]}}}}, "precursor_on_a_layer_with_one_molecule_missing": {"O-covered W": {"cell": "1.70 nm², with 173 atoms in the slab and its layer, 2×2 k-points and a cutoff of 540 eV", "whole_molecule": {"held_by": "no bond or hydrogen bond, going by distances", "shortest_distances_Å": {"its H to the face's W": 2.92}, "height_of_its_Hf_above_the_undisturbed_layer's_highest_heavy_atom_Å": 1.2, "bader_charge_of_the_bound_molecule_e": 0.04, "binding_energy_eV": {"r²SCAN+rVV10": -1.13, "rev-vdW-DF2": -0.9, "optB88-vdW": -1.31, "spread": "0.41 eV (36%)"}, "vibrations": "estimated", "desorption": {"log10_prefactor_per_second_at_250_C": 19.1, "log10_rate_constant_per_second": {"r²SCAN+rVV10": [6.9, 9.3, 10.8], "rev-vdW-DF2": [9.7, 11.5, 12.7], "optB88-vdW": [4.8, 7.5, 9.4], "spread": [4.9, 4.0, 3.3]}}}, "fastest_reaction_by_r²SCAN+rVV10_at_250_C": {"equation": "Hf(NMe₂)₄ → C₈H₂₃HfN₄* + H*, by C–H scission, on the face's metal atoms", "doubts": ["Some of these results are doubtful; see the notes after them."], "sort": "scission of one of its C–H bonds on the face's metal atoms", "lengths_at_its_top_Å": {"C–H, parting": 1.64}, "reaction_energy_eV": {"r²SCAN+rVV10": -0.88, "rev-vdW-DF2": -0.61, "optB88-vdW": -1.0, "spread": "0.39 eV (44%)"}, "vibrations": "estimated", "log10_prefactor_per_second_at_250_C": 11.4, "notes_on_the_results": {"doubts": ["By r²SCAN+rVV10 at 250 °C its H could return within a second, so its rate holds only if that H is carried off.", "Its product has a HfC₈H₂₃N₄ with no bond to the face or the layer. Whether that would stay wasn't calculated."]}}}}, "comparison": {"about": "These are calculated steps on ideal slabs, and no forecast of whether or where a film grows, even where the methods agree. A rule that we built on such steps called 22 of 50 published cases of selective deposition rightly (44%), where always saying “no selectivity” gets 25. What follows comes from the same states as the rates above. The precursor's uptake is how often an empty site gains it for at least a second. Where the bound molecule stays that long, every collision is assumed to count, less any that a calculated saddle before that state turns back. Otherwise it's the collisions times the chance of its likeliest reaction that leaves its central atom there. It has a range where a product can fall back or carry that atom off, or where the whole molecule, if it ignored its neighbours, would fill most sites but leaves within a second, as the further step that uses that state up takes a second or no time. Where r²SCAN+rVV10 has a by-product leave within that second, its calculated exit is the further step, and gives no range. By our own criterion the inhibitor stays where a lone molecule takes the layer's form within 100 s at 100 Pa, and then can't return to the gas within a second. A form that loses an H to a metal, or an acidic one to a bare metallic nitride's N or a metal's adsorbed O (whose hop to the metal is assumed), stays instead unless it's over 0.2 eV uphill in free energy, with that H adsorbed or gone as H₂ at 0.1 Pa, and always where we lack the H's energy. The layer is then taken to be complete, unless heat removes one of its molecules, or takes one over the top of a scission on a metal (other than a β hydrogen's), within a second, which may only thin it, and the precursor then has no rate. Nor has it where a form that wouldn't last crosses such a top, or loses one of two fragments other than H, sooner than it returns to the gas. Otherwise, where no form stays the surface is taken to be clean, though a few molecules may still break there, and where only another form does, whose layer wasn't calculated, the precursor has no rate. A layer is full by our own cut-off on what a further molecule gains, and a missing molecule's site is as it was before the inhibitor came. Further bonds, cross-links and reactions of a molecule's leftover ligands are left out, and only a few sorts of loss were searched. A form that has given off a by-product is assumed not to return, though on a hydroxylated oxide it might, by taking a neighbouring OH's proton.", "the_inhibitor's_fate": {"O-covered W": {"note": "These leave out its decomposition, which has no calculated rate.", "r²SCAN+rVV10": ["stays unless it decomposes", "stays unless it decomposes", "stays unless it decomposes"], "rev-vdW-DF2": ["stays unless it decomposes", "stays unless it decomposes", "stays unless it decomposes"], "optB88-vdW": ["stays unless it decomposes", "stays unless it decomposes", "stays unless it decomposes"]}, "HfO₂": {"r²SCAN+rVV10": ["thins or decomposes", "thins or decomposes", "thins or decomposes"], "rev-vdW-DF2": ["thins or decomposes", "thins or decomposes", "thins or decomposes"], "optB88-vdW": ["thins or decomposes", "thins or decomposes", "thins or decomposes"], "HSE06-D3(BJ)": ["thins or decomposes", "thins or decomposes", "thins or decomposes"], "ωB97M-V": ["reacts too slowly to stay", "thins or decomposes", "thins or decomposes"]}}, "log10_of_the_precursor's_uptake_on_O-covered W_over_that_on_HfO₂": {"without the inhibitor": {"r²SCAN+rVV10": [0.0, 0.0, 0.0], "rev-vdW-DF2": [0.0, 0.0, 0.2], "optB88-vdW": [0.0, 0.0, 0.0], "spread": [0.0, 0.0, 0.2]}}, "at_250_C": {"the inhibitor": "By r²SCAN+rVV10, on O-covered W the inhibitor stays unless it decomposes, and on HfO₂ it thins or decomposes. On O-covered W the layer's form lasts only if the H that it loses is carried off. On O-covered W no rate is given for the layer's loss by heat or H₂O. On HfO₂ heat removes a better-held molecule of the layer in very roughly 10^-5 s (C₆H₆N* + H* → aniline, +1.1 eV). What that leaves can differ from the calculated gap. On HfO₂ H₂O removes a better-held molecule of the layer in very roughly 10^-4 s (C₆H₆N* + H₂O → aniline + OH*, -0.2 eV). What that leaves can differ from the calculated gap.", "without the inhibitor": "By r²SCAN+rVV10, on O-covered W the precursor binds by 3.1 eV and stays, and is assumed to be taken up at every collision, which is an upper limit, as any barrier on its way in is left out. On O-covered W its bound state already has a bond far longer than in the gas, and so is partly reacted. On HfO₂ the precursor is taken up by reacting (O–H* + Hf(NMe₂)₄ → O–Hf(NMe₂)₃* + HNMe₂), at about 10^4 s⁻¹. Its calculated uptake is within tenfold on the two by all 3 methods. It's over 1 s⁻¹ on both by all 3 methods."}}, "run_times": {"about": "Measured hours of all the calculations that this pair draws on, most of which other records share. A card is a GPU.", "programs": ["dft", "dft", "PET-MAD-S 1.6.0", "simple-dftd3 1.7"], "r²SCAN+rVV10": {"core_hours": 1860.62}, "rev-vdW-DF2": {"core_hours": 250.77}, "optB88-vdW": {"core_hours": 287.08}, "HSE06-D3(BJ)": {"core_hours": 34.07, "card_hours": 0.3}, "ωB97M-V": {"core_hours": 98.83, "card_hours": 0.68}, "searches, and other runs": {"core_hours": 809.42, "card_hours": 0.44}}}